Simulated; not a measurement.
{"formula": "AgMnHF6", "space_group": "P1", "property": "band gap", "method": {"name": "HSE06, without phonons or spin–orbit coupling", "program": "dft", "known_error": "In our tests on 44 magnetic insulators of 3d metals, HSE06 missed the measured gap, mostly an edge of absorption, by 0.7 eV on average, and was usually too wide."}, "notes": ["HSE06 can hold up moments and open a false gap in a compound that is really a metal, as many with one d electron or a mixed valence are.", "Coordinates of k are in the reciprocal axes of the conventional cell.", "The remaining notes are on the crystal's structure and ground state.", "r²SCAN+U can choose the wrong magnetic order, or give one to a crystal that really has none."], "values": {"band_gap_eV": 1.63, "gap_type": "direct", "valence_top_at": "zone-boundary point k = (0, 0, 0.5)", "conduction_bottom_at": "zone-boundary point k = (0, 0, 0.5)", "least_direct_gap_eV": 1.63, "sizes_of_the_largest_moments_within_atomic_spheres_μB": {"Mn": 3.19, "Ag": 0.62}}, "structure": {"cell": {"a": 4.957, "b": 5.051, "c": 5.051, "alpha": 100.43, "beta": 115.34, "gamma": 89.71}, "sites": [["Ag", "1a", 0, 0, 0], ["Mn", "1a", 0.3502, 0.4798, 0.6742], ["H", "1a", 0.8506, 0.5184, 0.2063], ["F", "1a", 0.0704, 0.237, 0.6442], ["F", "1a", 0.3141, 0.7109, 0.9857], ["F", "1a", 0.3661, 0.2639, 0.3412], ["F", "1a", 0.6239, 0.7318, 0.6808], ["F", "1a", 0.6934, 0.3088, 0.9762], ["F", "1a", 0.9898, 0.67, 0.3609]], "relaxed_in": "r²SCAN+U (U = 1.7 eV on Mn)", "starting_structure": "a calculated one from the Alexandria database"}, "ground_state": {"method": "r²SCAN+U", "program": "dft", "energy_above_hull_meV_per_atom": 40, "band_gap_eV": 0.26, "magnetic_order": "ferrimagnetic"}, "notes_on_the_results": {"notes": ["Both edges belong to the majority spin."]}, "run_times": {"this_property": ["HSE06 single point with band energies, 2 runs (9 atoms, 64 k-points, spin-polarised): 34 s (bands at 3 k-points) and 38 s (bands at 7 k-points) on 16 vCPUs (Intel Xeon)."]}}